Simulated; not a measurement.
{"formula": "RbAuNpS3", "space_group": "Cmcm", "property": "Mössbauer parameters", "of": {"nucleus": "237Np"}, "method": {"name": "r²SCAN+rVV10", "program": "dft", "known_error": "In our tests its isomer shifts missed 6 measured ones by 6 mm/s on average, of a range of 92."}, "notes": ["The parameters are for atoms at rest. They are calculated with harder PAW data than usual. Velocities are for the γ ray of 59.54 keV. The coupling is eQVzz, for the ground level's tabulated quadrupole moment Q of +3886 mb (Stone, IAEA, INDC(NDS)-0833, 2021).", "The isomer shift is against NpAl₂, from the density at the nucleus by a straight line that is fitted to the measured shifts of 6 sites. So few sites, of which only one is in a metal, make the known error itself unsure. The one of Np(VI) was missed by 16 mm/s when it was left out of the fit. We haven't compared this nucleus's calculated couplings with measured ones.", "Spin–orbit coupling is left out, which can move the gradients at and beside Au and Np. In our tests it moved some heavy elements' by next to nothing, and Bi's in Bi₂Se₃ by over half.", "The gradients are those of the magnetic state, whose order, uneven filling of the orbitals or slight distortion can give a site a gradient or an asymmetry that the structure's symmetry forbids.", "The remaining notes are on the crystal's structure and ground state.", "A partly filled 5f shell has several states in r²SCAN, and a calculation can end in one that is up to 0.1 eV per atom above the lowest, with another gap and another ranking of the magnetic orders.", "The ground state's moments on neptunium are the spins alone, without the orbital moments that spin–orbit coupling brings. The real moments on neptunium, and their order, may be quite different, or they may vanish.", "r²SCAN puts the filled 5f levels of neptunium too high and the empty ones too low, so the real gap may be much wider than r²SCAN's.", "The ground state leaves out spin–orbit coupling, which may narrow its gap.", "r²SCAN+rVV10 can choose the wrong magnetic order, or give one to a crystal that really has none."], "caution": "The crystal's structure or ground state is in some doubt; see the notes after the results.", "values": {"sites": {"Np": {"isomer_shift_mm_per_s": 2, "quadrupole_coupling_mm_per_s": null}}}, "structure": {"cell": {"a": 4.066, "b": 14.463, "c": 10.337}, "sites": [["Rb", "4c", 0, 0.2594, 0.25], ["Au", "4c", 0, 0.5538, 0.25], ["Np", "4a", 0, 0, 0], ["S", "4c", 0, 0.941, 0.25], ["S", "8f", 0, 0.3759, 0.5387]], "relaxed_in": "r²SCAN+rVV10", "starting_structure": "a guess, made by putting other elements into another crystal's structure, and relaxing or resizing it with learned potentials"}, "ground_state": {"method": "r²SCAN+rVV10", "program": "dft", "energy_above_hull_meV_per_atom": 0, "magnetic_order": "ferromagnetic", "kind_of_order_is_decided_in_this_method": false}, "notes_on_the_results": {"notes": ["At Np the calculation gives a quadrupole coupling eQVzz of +37.86 mm/s, from Vzz = +19.4 at 57° to its shortest bond (to S) and η = 0.22, with Vzz in 10²¹ V/m².", "No quadrupole coupling is given as a value, since the f shell may be partly filled, and this calculation can't be relied on for which of its orbitals are filled.", "No hyperfine field is given, since at Np it usually comes mostly from the 5f electrons' orbital moment, which needs spin–orbit coupling.", "The remaining notes are on the crystal's structure and ground state.", "The magnetic order is undecided, since the states that were compared may fill their orbitals differently.", "An earlier run with moments ended about 38 meV per atom below the ground state that is given, in a state of the electrons that the final runs didn't find again. So the crystal's energy is probably too high by about that, and the differences between its magnetic orders are in doubt."]}, "run_times": {"this_property": ["r²SCAN+rVV10 single point with electric field gradients (12 atoms, 144 k-points, spin-polarised, 800 eV cutoff): 12 min on 16 vCPUs (Intel Xeon)."]}}